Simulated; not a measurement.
{"material": "amorphous Ge₀.₆Si₀.₄O₂ on InGaP₂", "family": "amorphous insulators on silicon, germanium and other cubic channels", "design": {"channel": "InGaP2", "host": "Ge", "guest": "Si", "share": 0.4, "nitrogen": 0}, "what": "one cell of amorphous Ge₀.₆Si₀.₄O₂", "formula": "Ge23O76Si15", "method": "Quenched from the melt with the learned potential PET-MAD, which also gave the vibrations, and relaxed with its cell in r²SCAN (our DFT code). The gap with vibrations is from one snapshot, so its difference from the gap at rest is noisy. A gap is at Γ. It passes over one filled level for every 20 anions, and up to as many empty ones that are spread over fewer than ten atoms. The optical permittivity is from r²SCAN in VASP.", "check_against_measurements": {"summary": "This method failed its check, against internal photoemission from one group on 12 channels and photoemission from seven groups on silicon. Between channels, a change in the insulator's conduction edge over the channel's valence edge was 0.68 eV off (root mean square), where 0.5 was allowed and predicting no change gives 0.70. A change of insulator was 0.69 eV off for electrons, against 0.64, and 0.87 for holes, against 0.92. Without silica, both were about twice as far off as predicting no change. Against internal photoemission, the conduction edges of insulators other than silica lay 0.5 eV too low on silicon, on average, and 0.5 eV too high on germanium. Barriers for holes were 0.7 eV too high on average, and Al₂O₃'s and HfO₂'s on silicon 0.9 to 2.3 eV too high. Nine of the alloy channels weren't compared, SiGe among them. The channel's gap, which the barrier for electrons subtracts, is unchecked, as are the density, the permittivity and the bonds.", "properties": {}}, "caveats": ["By our own rule, a cell is partly crystallised if its cations' strongest Bragg peak is over half a perfect crystal's. Glassy ones have 0.15 to 0.4 of it, and some lie between.", "The hybrid's gaps of these glasses can miss those of real films by about 2 eV either way. Silica's is 9.9 eV against a measured 8.9 (Afanas'ev and Stesmans, 2000)."], "quench_ps": 14.7, "partly_crystallised": false, "density_g_cm3": 3.031, "optical_permittivity_zz": 2.319, "gap_ev": {"r2scan": 4.568, "hse06": 5.808, "dielectric_dependent_pbe0": 8.56, "dielectric_dependent_pbe0_with_vibrations": 8.115}, "cations": {"Ge": {"anions_around": 4.0, "median_bond_angstrom": 1.745}, "Si": {"anions_around": 4.0, "median_bond_angstrom": 1.622}}, "largest_force_left_ev_angstrom": 0.031, "structure_from_learned_potential": {"lattice_angstrom": [[12.148, 0.0, 0.0], [0.0, 12.148, 0.0], [0.0, 0.0, 12.148]], "sites_fractional": [["Ge", 0.6149, 0.5249, 0.7179], ["O", 0.441, 0.3414, 0.7258], ["O", 0.0845, 0.6704, 0.8262], ["O", 0.9243, 0.4138, 0.4262], ["O", 0.7782, 0.8199, 0.594], ["O", 0.7551, 0.9927, 0.9628], ["Ge", 0.2235, 0.4605, 0.9741], ["Ge", 0.6493, 0.5339, 0.0719], ["O", 0.0908, 0.3386, 0.5907], ["Si", 0.994, 0.0766, 0.5117], ["O", 0.2299, 0.1883, 0.4804], ["O", 0.956, 0.0588, 0.2229], ["Si", 0.3095, 0.3532, 0.7424], ["O", 0.5427, 0.0754, 0.7574], ["O", 0.3364, 0.8026, 0.195], ["O", 0.6204, 0.9558, 0.1626], ["O", 0.712, 0.0566, 0.3437], ["Si", 0.4187, 0.4842, 0.1294], ["O", 0.5191, 0.8358, 0.7676], ["O", 0.1746, 0.0818, 0.9318], ["Ge", 0.6609, 0.9299, 0.2977], ["Ge", 0.9886, 0.3662, 0.8886], ["O", 0.0691, 0.1071, 0.6193], ["O", 0.5141, 0.4983, 0.0346], ["Ge", 0.6466, 0.2756, 0.084], ["Ge", 0.4474, 0.7132, 0.7374], ["O", 0.8195, 0.5773, 0.2957], ["O", 0.8654, 0.8079, 0.9131], ["O", 0.2558, 0.2336, 0.7116], ["O", 0.778, 0.2616, 0.3723], ["O", 0.4448, 0.0948, 0.4736], ["O", 0.6445, 0.2477, 0.945], ["O", 0.7412, 0.5906, 0.972], ["O", 0.1338, 0.1521, 0.2358], ["Si", 0.6412, 0.1301, 0.6856], ["Si", 0.7997, 0.9478, 0.6294], ["O", 0.3516, 0.8876, 0.4972], ["O", 0.9654, 0.4651, 0.7871], ["O", 0.0366, 0.2379, 0.8392], ["Ge", 0.1559, 0.617, 0.4099], ["Ge", 0.0845, 0.0232, 0.2867], ["O", 0.5767, 0.4488, 0.6013], ["Si", 0.3357, 0.6853, 0.2557], ["O", 0.7391, 0.1943, 0.755], ["O", 0.4433, 0.6938, 0.595], ["O", 0.0741, 0.556, 0.6146], ["Si", 0.2902, 0.926, 0.1949], ["Ge", 0.3651, 0.2104, 0.4403], ["O", 0.2161, 0.7062, 0.5066], ["O", 0.3405, 0.9757, 0.8308], ["Ge", 0.6392, 0.9319, 0.0237], ["Ge", 0.483, 0.9643, 0.8244], ["Si", 0.1546, 0.4549, 0.5804], ["Si", 0.4767, 0.2838, 0.2449], ["O", 0.6489, 0.7913, 0.9965], ["Ge", 0.7791, 0.7288, 0.9964], ["O", 0.394, 0.606, 0.1705], ["O", 0.9608, 0.1931, 0.4542], ["Si", 0.6977, 0.1834, 0.3017], ["Ge", 0.0409, 0.1282, 0.9341], ["Ge", 0.0079, 0.5923, 0.7364], ["O", 0.3102, 0.7238, 0.7778], ["Ge", 0.4267, 0.9699, 0.4071], ["O", 0.9013, 0.6809, 0.706], ["O", 0.0156, 0.6365, 0.3955], ["O", 0.1871, 0.4826, 0.4536], ["O", 0.2114, 0.6421, 0.2806], ["O", 0.083, 0.4243, 0.9838], ["O", 0.5768, 0.2381, 0.3222], ["O", 0.8312, 0.9512, 0.758], ["O", 0.4653, 0.4167, 0.2354], ["O", 0.2796, 0.3873, 0.8655], ["O", 0.2449, 0.6033, 0.9708], ["O", 0.5482, 0.8995, 0.3811], ["O", 0.3074, 0.4237, 0.0845], ["O", 0.6866, 0.4315, 0.8005], ["Si", 0.5091, 0.3333, 0.6099], ["O", 0.1602, 0.9167, 0.2303], ["O", 0.7018, 0.4064, 0.1138], ["Si", 0.9073, 0.2898, 0.3778], ["O", 0.641, 0.6327, 0.1782], ["O", 0.4041, 0.6918, 0.3706], ["O", 0.0672, 0.003, 0.4265], ["O", 0.4226, 0.3231, 0.509], ["O", 0.2618, 0.4485, 0.66], ["O", 0.6899, 0.6418, 0.6826], ["O", 0.9577, 0.283, 0.2533], ["O", 0.8534, 0.3311, 0.9262], ["O", 0.0051, 0.1992, 0.0553], ["O", 0.5206, 0.9787, 0.9622], ["O", 0.8204, 0.611, 0.5172], ["O", 0.5057, 0.5907, 0.788], ["Ge", 0.7342, 0.3046, 0.8487], ["Ge", 0.3549, 0.744, 0.4952], ["O", 0.6952, 0.0305, 0.6145], ["O", 0.8955, 0.9992, 0.5531], ["O", 0.1883, 0.835, 0.9439], ["O", 0.8433, 0.7359, 0.1253], ["Ge", 0.2539, 0.964, 0.945], ["O", 0.963, 0.0103, 0.9147], ["Ge", 0.7601, 0.6924, 0.2355], ["Ge", 0.8989, 0.555, 0.412], ["Si", 0.7982, 0.6896, 0.6218], ["Ge", 0.2108, 0.7086, 0.8792], ["O", 0.3651, 0.2371, 0.2996], ["O", 0.5085, 0.2467, 0.12], ["O", 0.3546, 0.9991, 0.2861], ["O", 0.5886, 0.2268, 0.6106], ["Ge", 0.1621, 0.2142, 0.6052], ["O", 0.7413, 0.811, 0.316], ["O", 0.7244, 0.189, 0.1695], ["Si", 0.0097, 0.18, 0.1865], ["Si", 0.8536, 0.9403, 0.8877], ["O", 0.3104, 0.9797, 0.0756]]}, "structure_after_r2scan": {"lattice_angstrom": [[12.358, -0.156, -0.021], [-0.156, 11.699, -0.108], [-0.021, -0.108, 12.539]], "sites_fractional": [["Ge", 0.6158, 0.5232, 0.732], ["O", 0.4396, 0.3316, 0.7234], ["O", 0.0857, 0.6728, 0.8319], ["O", 0.9333, 0.4218, 0.4239], ["O", 0.7781, 0.8148, 0.6014], ["O", 0.7546, 0.9935, 0.9417], ["Ge", 0.2286, 0.4502, 0.9623], ["Ge", 0.6431, 0.5369, 0.0735], ["O", 0.0978, 0.3321, 0.5861], ["Si", 0.9866, 0.0712, 0.4997], ["O", 0.2398, 0.1836, 0.4719], ["O", 0.945, 0.0536, 0.2127], ["Si", 0.3101, 0.3401, 0.7371], ["O", 0.5405, 0.0832, 0.7653], ["O", 0.3266, 0.8047, 0.212], ["O", 0.648, 0.9731, 0.1481], ["O", 0.6967, 0.0647, 0.3474], ["Si", 0.4129, 0.4872, 0.1208], ["O", 0.5104, 0.8418, 0.7676], ["O", 0.1738, 0.0856, 0.9517], ["Ge", 0.6574, 0.9377, 0.2816], ["Ge", 0.9883, 0.3655, 0.885], ["O", 0.0724, 0.0947, 0.5971], ["O", 0.5084, 0.5131, 0.0335], ["Ge", 0.6472, 0.2664, 0.0899], ["Ge", 0.4414, 0.7131, 0.7336], ["O", 0.8322, 0.5931, 0.2989], ["O", 0.8599, 0.7997, 0.9056], ["O", 0.2558, 0.2173, 0.6986], ["O", 0.7791, 0.2714, 0.378], ["O", 0.4582, 0.0994, 0.4562], ["O", 0.6564, 0.23, 0.9567], ["O", 0.7382, 0.5851, 0.9774], ["O", 0.1199, 0.153, 0.2385], ["Si", 0.6398, 0.1302, 0.6928], ["Si", 0.8022, 0.9479, 0.6343], ["O", 0.3802, 0.8872, 0.4974], ["O", 0.9691, 0.4598, 0.7806], ["O", 0.0311, 0.2289, 0.8445], ["Ge", 0.1536, 0.6223, 0.4202], ["Ge", 0.068, 0.0163, 0.2781], ["O", 0.5828, 0.4476, 0.6146], ["Si", 0.3244, 0.68, 0.2626], ["O", 0.7359, 0.2004, 0.7593], ["O", 0.44, 0.6855, 0.5959], ["O", 0.0902, 0.5586, 0.6245], ["Si", 0.2766, 0.9282, 0.2017], ["Ge", 0.3729, 0.2137, 0.4352], ["O", 0.2204, 0.7205, 0.5067], ["O", 0.342, 0.9894, 0.8492], ["Ge", 0.6458, 0.9362, 0.0147], ["Ge", 0.4801, 0.971, 0.8326], ["Si", 0.1628, 0.4537, 0.5841], ["Si", 0.4802, 0.2884, 0.2417], ["O", 0.6506, 0.7888, 0.9978], ["Ge", 0.7791, 0.7282, 0.9974], ["O", 0.3731, 0.6054, 0.1687], ["O", 0.9607, 0.1929, 0.4454], ["Si", 0.6958, 0.1958, 0.306], ["Ge", 0.0411, 0.1257, 0.944], ["Ge", 0.0154, 0.5929, 0.7366], ["O", 0.3059, 0.7255, 0.7701], ["Ge", 0.4263, 0.9702, 0.393], ["O", 0.9157, 0.6824, 0.6956], ["O", 0.0166, 0.6501, 0.4204], ["O", 0.1919, 0.4866, 0.4621], ["O", 0.2012, 0.6382, 0.2905], ["O", 0.0876, 0.426, 0.9732], ["O", 0.5811, 0.2596, 0.3198], ["O", 0.8514, 0.9536, 0.7538], ["O", 0.4656, 0.4227, 0.2209], ["O", 0.2758, 0.3668, 0.8577], ["O", 0.2596, 0.5961, 0.953], ["O", 0.5303, 0.8985, 0.3301], ["O", 0.3104, 0.4142, 0.0697], ["O", 0.6627, 0.426, 0.8246], ["Si", 0.511, 0.3294, 0.6137], ["O", 0.1455, 0.9134, 0.2172], ["O", 0.6921, 0.4071, 0.1139], ["Si", 0.9081, 0.2941, 0.376], ["O", 0.6457, 0.6341, 0.1826], ["O", 0.3967, 0.6781, 0.3719], ["O", 0.0431, 0.9885, 0.4108], ["O", 0.4298, 0.326, 0.5118], ["O", 0.2681, 0.4421, 0.6608], ["O", 0.7085, 0.6313, 0.7021], ["O", 0.9496, 0.286, 0.2527], ["O", 0.8541, 0.3407, 0.926], ["O", 0.0022, 0.2033, 0.0587], ["O", 0.5239, 0.9793, 0.9649], ["O", 0.814, 0.604, 0.5211], ["O", 0.5058, 0.5957, 0.7877], ["Ge", 0.7318, 0.3043, 0.861], ["Ge", 0.3608, 0.7397, 0.4948], ["O", 0.6938, 0.023, 0.6317], ["O", 0.8845, 0.0041, 0.5491], ["O", 0.2006, 0.8319, 0.9515], ["O", 0.8422, 0.7443, 0.1226], ["Ge", 0.2585, 0.9701, 0.9599], ["O", 0.9664, 0.0002, 0.9244], ["Ge", 0.7652, 0.6996, 0.2331], ["Ge", 0.8989, 0.5654, 0.4172], ["Si", 0.804, 0.6829, 0.6281], ["Ge", 0.2159, 0.7078, 0.8752], ["O", 0.3713, 0.2444, 0.3], ["O", 0.5118, 0.2334, 0.1255], ["O", 0.3252, 0.0045, 0.3012], ["O", 0.5887, 0.2206, 0.612], ["Ge", 0.1679, 0.2044, 0.5903], ["O", 0.7398, 0.8225, 0.31], ["O", 0.7286, 0.1951, 0.1798], ["Si", 0.0008, 0.1813, 0.1856], ["Si", 0.8572, 0.9368, 0.8807], ["O", 0.3108, 0.9829, 0.0889]]}, "run_times": ["r²SCAN and HSE06 on the channel's crystal in our DFT code (8 atoms): 85 s on 16 vCPUs (Intel Xeon).", "melt, quench and vibrations of the glass with PET-MAD, 6 runs (114 atoms): 2,387 to 2,602 s each on 4 vCPUs (AMD EPYC).", "r²SCAN relaxation of the glass in our DFT code, 6 runs (114 atoms): 89 to 183 s each on 16 vCPUs (AMD EPYC).", "levels of the glass in our DFT code, once with HSE06 and twice with dielectric-dependent PBE0, 6 runs (114 atoms): 333 to 648 s each on 16 vCPUs (AMD EPYC, Intel Xeon).", "melt and quench of the insulator on the channel with PET-MAD, 10 runs (250 atoms): 552 to 1,402 s each on 16 vCPUs (AMD EPYC, Intel Xeon).", "r²SCAN relaxation of the stack in our DFT code, 10 runs (250 atoms): 183 to 665 s each on 16 vCPUs (AMD EPYC, Intel Xeon)."]}